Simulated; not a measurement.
{"formula": "Nd2AlGe6", "space_group": "C2/m", "property": "plasma frequency and Fermi velocity", "method": {"name": "r²SCAN", "program": "Our DFT code and BoltzTraP2 26.3.1", "known_error": "In our tests on 28 metals, its plasma frequencies missed the measured ones by 13% in the median and were mostly too high, most of all in the magnets Fe and FeSn, at 1.7 and 2.6 times the measured."}, "notes": ["BoltzTraP2 interpolated the bands from 1145 irreducible k-points. The sums over the Fermi surface are at 300 K, without spin–orbit coupling. The plasma frequency is Drude's, unscreened. All electrons are taken to have one mean free path λ, which isn't calculated. Correlations that make electrons heavier are left out.", "The remaining notes are on the crystal's structure and ground state.", "Nd is calculated as trivalent, with its 4f electrons held in the core, so their moment and levels are left out. Its PAW file is pslibrary's, regenerated with an added f projector that was set by agreement with VASP."], "structure": {"cell": {"a": 8.342, "b": 8.725, "c": 10.712, "beta": 101.71}, "sites": [["Nd", "8j", 0.0873, 0.2474, 0.3365], ["Al", "4i", 0.1988, 0, 0.8044], ["Ge", "4i", 0.0706, 0, 0.1137], ["Ge", "4i", 0.1457, 0, 0.5627], ["Ge", "4i", 0.3631, 0, 0.418], ["Ge", "4i", 0.4898, 0, 0.1143], ["Ge", "8j", 0.2191, 0.288, 0.8859]], "relaxed_in": "r²SCAN", "starting_structure": "a calculated one from the Materials Project"}, "values": {"plasma_frequency_eV": 3.05, "rms_fermi_velocity_1e5_m_per_s": 5.68, "resistivity_times_mean_free_path_1e-16_ohm_m2": 33.4, "lowest_plasma_frequency_eV": 2.0, "highest_plasma_frequency_eV": 3.62, "resistivity_times_mean_free_path_along_best_axis_1e-16_ohm_m2": 24.6, "resistivity_times_mean_free_path_along_worst_axis_1e-16_ohm_m2": 67.3}, "ground_state": {"method": "r²SCAN", "program": "our DFT code", "energy_above_hull_meV_per_atom": 21, "magnetic_order_without_4f_moments": "none"}, "notes_on_the_results": {"notes": ["The plasma frequency is 3.62 eV at 3° from a, 3.28 along b and 2.00 at 3° from the normal to the ab plane, with a root mean square of 3.05. On their own k-mesh, these sums have 0.23 states per eV and atom at the Fermi level.", "The resistivity times λ is 24.6 × 10⁻¹⁶ Ω m² at 2° from a, 29.2 along b and 67.3 at 2° from the normal to the ab plane, with a harmonic mean of 33.4."]}, "run_times": {"this_property": ["Our DFT code, r²SCAN single point with band energies, 7 runs (18 atoms, 120 k-points): from 22 s (bands at 73 k-points) to 2.1 min (bands at 1,145 k-points) on 16 vCPUs (AMD EPYC), summing to 6.2 min.", "BoltzTraP2, band interpolation and Boltzmann transport, 4 runs (18 atoms): from 4 s (7 bands, 168 irreducible k-points) to 10 s (8 bands, 1,145 irreducible k-points) on 4 vCPUs (AMD EPYC), summing to 26 s.", "Together these used 1.7 vCPU-hours."]}}